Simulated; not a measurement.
{"formula": "Co2Ir6Ga", "space_group": "P4_2/mnm", "property": "magnetocrystalline anisotropy and orbital moments", "method": {"name": "r²SCAN with spin–orbit coupling, in the projected form, by second variation, summed by tetrahedra, without the spins' canting", "program": "dft", "known_error": "On 20 ferromagnetic metals in our tests, given their measured structures and orders, it had the measured easy direction for 16 and the anisotropy constant within a factor of two for 10, but another order can reverse its sign. r²SCAN has no unique form for spins that can tilt. On 60 random magnets with small cells, in the DFT code but with smearing, older PAW data and coarser k-meshes, the spin–orbit part in its multicollinear form, which we trust less, differed from the projected form's by a median of 21%, and had the other sign for 6."}, "notes": ["The anisotropy field is 2K/M, the magnetic hardness is √(K/μ₀M²), and the bound on the energy product is for a coercivity as large as that field.", "With so heavy an element, second variation can be a third off a self-consistent result.", "The anisotropy is for 0 K, and includes the dipolar energy. We haven't tested the orbital moments against measurements.", "An element's sites are numbered as they come in the structure.", "The remaining notes are on the crystal's structure and ground state.", "r²SCAN puts the magnetic metals Cr, Fe and Co too low in energy beside many of their compounds, so one that has been made can seem unstable, most of all where that element is among its competing phases.", "r²SCAN can give a metal moments that are too large, or that the real one lacks, and can choose the wrong order."], "caution": "The crystal's structure or ground state is in some doubt; see the notes after the results.", "structure": {"cell": {"a": 8.003, "c": 3.828}, "sites": [["Co", "4f", 0.3233, 0.3233, 0], ["Ir", "4g", 0.3373, 0.6627, 0], ["Ir", "8i", 0.0086, 0.6681, 0], ["Ga", "2a", 0, 0, 0]], "relaxed_in": "r²SCAN", "starting_structure": "a calculated one from the Alexandria database"}, "values": {"anisotropy_constant_MJ_per_m3": 5.41, "anisotropy_energy_meV_per_magnetic_atom": 2.1, "easy_axis": "c", "direction_is_clear_of_the_k_point_error": true, "anisotropy_field_T": 30, "magnetic_hardness_parameter": 5.69, "bound_on_the_energy_product_kJ_per_m3": 42, "spin_magnetisation_T": 0.46, "orbital_moments_μB": {"spins along c": {"Co": 0.058, "Ir1": 0.001, "Ir2": 0.011, "Ga": -0.001}, "spins along a": {"Co": 0.064, "Ir1": 0.007, "Ir2": 0.021, "Ga": -0.003}}}, "ground_state": {"method": "r²SCAN", "program": "dft", "energy_above_hull_meV_per_atom": 65, "magnetic_order": "ferromagnetic", "kind_of_order_is_decided_in_this_method": false}, "notes_on_the_results": {"notes": ["Spin–orbit coupling is added to the collinear state by second variation. In r²SCAN the spin moments within atomic spheres are Co 1.99, Ir1 0.14, Ir2 0.18 μB.", "The easy axis is c. Spins at right angles to it, along a, cost 2.07 meV per magnetic atom more, so K = 5.41 MJ/m³, to within about 0.34 from the k-points and how they are summed.", "In meV per magnetic atom, the energy along a less that along c is made of +1.81 from spin–orbit coupling in second variation with smearing, +0.26 from removing the smearing and +0.00 from the dipolar fields between the atoms (without a sample's shape). Half the change in each element's spin–orbit energy is Co +0.20, Ir +1.43, Ga −0.01. That splits what two elements cause together equally between them, and would add up to the first part if second order were exact.", "Orbital moments are means over a site's atoms, projected on orthogonalised (Löwdin) atomic orbitals, in second variation, and positive where parallel to the atom's spin.", "The dipolar part is summed over the spin density of the run without spin–orbit coupling. It leaves out each atom's field on itself, taking an atom to be all the points that lie nearest to it.", "In its projected form, r²SCAN sees the spin density only along the direction that is being tested, so a tilt of the spins away from that direction has no exchange field. Symmetry lets the spins cant when they lie along some of these directions. The projected form leaves out the energy of that canting, which can exceed the whole anisotropy, and reverse its sign.", "The finest k-mesh has 6,750 points. The directions' energies are summed on it by tetrahedra, which have no smearing but converge more slowly with the k-mesh. The density, the spin and orbital moments and the elements' shares have a Gaussian smearing of 0.1 eV. The PAW data and the cutoff, of 627 eV, are the defaults of the DFT code.", "The remaining notes are on the crystal's structure and ground state.", "The magnetic order is undecided, since the lowest states are too close to rank with confidence."]}, "run_times": {"this_property": ["r²SCAN single point (18 atoms, 250 k-points, spin-polarised): 48 s on 8 vCPUs (Intel Xeon).", "NumPy and SciPy, dipolar sum over the spin density: 9 s on 8 vCPUs (Intel Xeon).", "r²SCAN single point with force-theorem magnetic anisotropy, continued from the converged state, 2 runs (18 atoms, 250 k-points, spin-polarised): 9.5 min (2,000-point k-mesh for the non-self-consistent bands) and 17 min (6,750-point k-mesh for the non-self-consistent bands) on 8 vCPUs (Intel Xeon).", "Together these used 3.7 vCPU-hours."]}}